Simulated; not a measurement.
{"material": "Si₀.₃₇₅Ge₀.₆₂₅/Si₀.₁₈₇₅Ge₀.₈₁₂₅ on Si₀.₇₅Ge₀.₂₅(001)", "family": "junctions of silicon, germanium and tin", "design": {"substrate": "Si0.75Ge0.25", "face": "001", "first": "Si0.375Ge0.625", "second": "Si0.1875Ge0.8125"}, "junction": "Si₀.₃₇₅Ge₀.₆₂₅/Si₀.₁₈₇₅Ge₀.₈₁₂₅ on Si₀.₇₅Ge₀.₂₅(001)", "substrate": "Si0.75Ge0.25", "face": "001", "method": "VASP. Each layer is strained to the substrate's lattice and relaxed in r²SCAN+rVV10. Its band edges are HSE06's, plus the shift that spin–orbit coupling gives the valence edge in r²SCAN. A superlattice of the two, relaxed in r²SCAN, lines them up. An alloy's conduction edge is the centre of its lowest unfolded valley. Its valence edge comes from the centre of its cell's three top levels, split again by the standard three-band formula, with its parents' calculated splitting under this strain and the cell's own strength of spin–orbit coupling.", "check_against_measurements": {"summary": "Against 19 measured junctions on (001), the barrier for holes missed by 0.10 eV on average, which passed narrowly. Most were measured by only one laboratory each, 17 have pure silicon as one side, and only three differ in tin, by up to 10%. The four barriers for electrons all join silicon to alloys with at most 35% germanium, so those in germanium-rich or tin alloys are unchecked, as are junctions of germanium with its tin alloys, the (110) face and the gaps.", "properties": {"barrier for holes": {"bar": "met", "least_change_taken_as_resolved": "0.2 eV"}, "barrier for electrons": {"bar": "missed, with only four measured junctions against the six needed, though those were 0.05 eV off on average", "least_change_taken_as_resolved": "0.2 eV"}}}, "limits": "The atoms are at rest and the interfaces abrupt. Each layer is taken as coherent and uniform, whether or not it could be grown so. This method's gaps are mostly too small, by up to about 0.3 eV in cubic III–V compounds, 0.5 in cubic II–VI ones and 0.9 in ZnO, so it can close a narrow gap that is really open. Against the centre of the top levels in cells of 256 atoms, in r²SCAN without spin–orbit coupling, an alloy's valence edge was mostly within 0.04 eV, but up to 0.12 too low in alloys of very unlike anions, whose highest, partly localised level lay up to 0.18 above it. The small cell also mixes the valleys, so the conduction edge can lie 0.3 eV above the cell's lowest level, and is then uncertain by about 0.1.", "definition": "A barrier is the step in energy that a carrier meets in passing from the first layer into the second, as the mean of the superlattice's two interfaces. For electrons it is the second layer's conduction edge less the first's, and for holes the first layer's valence edge less the second's.", "barriers_eV": {"HSE06": {"electrons": 0.073, "holes": -0.181}, "HSE06 with spin–orbit coupling": {"electrons": 0.073, "holes": -0.195}}, "alignment_as_calculated": "of type II, with electrons in the first layer and holes in the second, whose edges lie 0.62 eV apart, though its smaller barrier is near enough to zero for the method's error to change the type", "first_layer": {"material": "Si0.375Ge0.625", "cell": "one special quasirandom structure of 32 atoms", "unstrained_a_by_Vegards_law_A": 5.568, "mean_strain_in_plane_percent": -1.47, "strain_along_growth_axis_percent": 0.82, "mean_tensile_stress_in_plane_GPa": -2.2, "mean_bond_lengths_A": {"Ge–Ge": 2.424, "Si–Ge": 2.383, "Si–Si": 2.351}, "band_gap_eV": {"HSE06": 0.883, "HSE06 with spin–orbit coupling": 0.814}, "HSE06_valleys_above_conduction_edge_eV": {"Δ": [0.0, 0.0, 0.18], "X": [0.13, 0.12, 0.27], "L": [0.41, 0.38, 0.41, 0.42], "Γ": [1.35]}, "splitting_of_top_two_valence_bands_from_its_parents_under_this_strain_eV": 0.09, "small_cells_own_highest_level_above_the_valence_edge_eV": -0.001, "structure_before_relaxing": {"cell_A": [[7.758, 0.0, 0.0], [0.0, 7.758, 0.0], [0.0, 0.0, 11.292]], "symbols": ["Si", "Ge", "Ge", "Ge", "Ge", "Ge", "Si", "Ge", "Si", "Ge", "Si", "Ge", "Ge", "Ge", "Ge", "Ge", "Si", "Si", "Si", "Ge", "Ge", "Ge", "Ge", "Si", "Si", "Ge", "Ge", "Si", "Ge", "Si", "Ge", "Si"], "positions_A": [[0.0, 0.0, 0.706], [1.94, 0.0, 2.117], [1.94, 1.94, 3.529], [0.0, 1.94, 4.94], [0.0, 0.0, 6.352], [1.94, 0.0, 7.764], [1.94, 1.94, 9.175], [0.0, 1.94, 10.587], [0.0, 3.879, 0.706], [1.94, 3.879, 2.117], [1.94, 5.819, 3.529], [0.0, 5.819, 4.94], [0.0, 3.879, 6.352], [1.94, 3.879, 7.764], [1.94, 5.819, 9.175], [0.0, 5.819, 10.587], [3.879, 0.0, 0.706], [5.819, 0.0, 2.117], [5.819, 1.94, 3.529], [3.879, 1.94, 4.94], [3.879, 0.0, 6.352], [5.819, 0.0, 7.764], [5.819, 1.94, 9.175], [3.879, 1.94, 10.587], [3.879, 3.879, 0.706], [5.819, 3.879, 2.117], [5.819, 5.819, 3.529], [3.879, 5.819, 4.94], [3.879, 3.879, 6.352], [5.819, 3.879, 7.764], [5.819, 5.819, 9.175], [3.879, 5.819, 10.587]]}, "structure_after_relaxing": {"cell_A": [[7.758, 0.0, 0.0], [0.0, 7.758, 0.0], [0.0, 0.0, 11.227]], "symbols": ["Si", "Ge", "Ge", "Ge", "Ge", "Ge", "Si", "Ge", "Si", "Ge", "Si", "Ge", "Ge", "Ge", "Ge", "Ge", "Si", "Si", "Si", "Ge", "Ge", "Ge", "Ge", "Si", "Si", "Ge", "Ge", "Si", "Ge", "Si", "Ge", "Si"], "positions_A": [[-0.025, 0.002, 0.729], [1.95, -0.031, 2.078], [1.943, 1.944, 3.484], [-0.035, 1.941, 4.878], [0.005, 0.003, 6.32], [1.952, 0.028, 7.754], [1.969, 1.937, 9.169], [0.022, 1.939, 10.553], [0.003, 3.879, 0.713], [1.951, 3.911, 2.075], [1.968, 5.814, 3.505], [0.023, 5.816, 4.884], [-0.026, 3.876, 6.339], [1.951, 3.853, 7.754], [1.966, 5.823, 9.174], [-0.012, 5.82, 10.576], [3.904, 0.004, 0.683], [5.808, 0.023, 2.073], [5.814, 1.915, 3.456], [3.913, 1.941, 4.877], [3.874, -0.024, 6.285], [5.807, -0.008, 7.73], [5.788, 1.966, 9.139], [3.859, 1.94, 10.552], [3.877, 3.876, 0.666], [5.808, 3.853, 2.071], [5.79, 5.843, 3.479], [3.858, 5.816, 4.883], [3.905, 3.902, 6.305], [5.807, 3.886, 7.73], [5.792, 5.792, 9.145], [3.891, 5.82, 10.574]]}}, "second_layer": {"material": "Si0.1875Ge0.8125", "cell": "one special quasirandom structure of 32 atoms", "unstrained_a_by_Vegards_law_A": 5.609, "mean_strain_in_plane_percent": -2.19, "strain_along_growth_axis_percent": 1.46, "mean_tensile_stress_in_plane_GPa": -3.5, "mean_bond_lengths_A": {"Ge–Ge": 2.42, "Si–Ge": 2.382, "Si–Si": 2.344}, "band_gap_eV": {"HSE06": 0.775, "HSE06 with spin–orbit coupling": 0.692}, "HSE06_valleys_above_conduction_edge_eV": {"Δ": [0.0, 0.0, 0.33], "X": [0.15, 0.14, 0.42], "L": [0.21, 0.23, 0.23, 0.22], "Γ": [0.89]}, "splitting_of_top_two_valence_bands_from_its_parents_under_this_strain_eV": 0.119, "small_cells_own_highest_level_above_the_valence_edge_eV": -0.002, "structure_before_relaxing": {"cell_A": [[7.758, 0.0, 0.0], [0.0, 7.758, 0.0], [0.0, 0.0, 11.454]], "symbols": ["Ge", "Ge", "Si", "Ge", "Si", "Ge", "Ge", "Ge", "Ge", "Ge", "Ge", "Ge", "Si", "Ge", "Ge", "Ge", "Ge", "Si", "Ge", "Ge", "Ge", "Ge", "Ge", "Ge", "Ge", "Ge", "Si", "Ge", "Ge", "Si", "Ge", "Ge"], "positions_A": [[0.0, 0.0, 0.716], [1.94, 0.0, 2.148], [1.94, 1.94, 3.579], [0.0, 1.94, 5.011], [0.0, 0.0, 6.443], [1.94, 0.0, 7.875], [1.94, 1.94, 9.307], [0.0, 1.94, 10.738], [0.0, 3.879, 0.716], [1.94, 3.879, 2.148], [1.94, 5.819, 3.579], [0.0, 5.819, 5.011], [0.0, 3.879, 6.443], [1.94, 3.879, 7.875], [1.94, 5.819, 9.307], [0.0, 5.819, 10.738], [3.879, 0.0, 0.716], [5.819, 0.0, 2.148], [5.819, 1.94, 3.579], [3.879, 1.94, 5.011], [3.879, 0.0, 6.443], [5.819, 0.0, 7.875], [5.819, 1.94, 9.307], [3.879, 1.94, 10.738], [3.879, 3.879, 0.716], [5.819, 3.879, 2.148], [5.819, 5.819, 3.579], [3.879, 5.819, 5.011], [3.879, 3.879, 6.443], [5.819, 3.879, 7.875], [5.819, 5.819, 9.307], [3.879, 5.819, 10.738]]}, "structure_after_relaxing": {"cell_A": [[7.758, 0.0, 0.0], [0.0, 7.758, 0.0], [0.0, 0.0, 11.382]], "symbols": ["Ge", "Ge", "Si", "Ge", "Si", "Ge", "Ge", "Ge", "Ge", "Ge", "Ge", "Ge", "Si", "Ge", "Ge", "Ge", "Ge", "Si", "Ge", "Ge", "Ge", "Ge", "Ge", "Ge", "Ge", "Ge", "Si", "Ge", "Ge", "Si", "Ge", "Ge"], "positions_A": [[-0.031, -0.001, 0.74], [1.935, 0.026, 2.163], [1.929, 1.944, 3.576], [0.017, 1.941, 5.004], [-0.001, 0.001, 6.389], [1.912, -0.004, 7.796], [1.933, 1.935, 9.243], [-0.012, 1.938, 10.676], [-0.0, 3.879, 0.72], [1.934, 3.852, 2.162], [1.931, 5.815, 3.575], [-0.035, 5.819, 5.004], [-0.028, 3.88, 6.406], [1.914, 3.883, 7.798], [1.933, 5.823, 9.243], [-0.004, 5.82, 10.675], [3.91, -0.001, 0.742], [5.824, -0.025, 2.162], [5.827, 1.914, 3.547], [3.86, 1.941, 4.956], [3.879, 0.001, 6.39], [5.845, 0.005, 7.797], [5.826, 1.966, 9.214], [3.892, 1.937, 10.666], [3.879, 3.879, 0.722], [5.824, 3.906, 2.162], [5.829, 5.843, 3.549], [3.913, 5.819, 4.956], [3.91, 3.879, 6.406], [5.845, 3.875, 7.799], [5.826, 5.793, 9.214], [3.883, 5.82, 10.666]]}}, "superlattice_before_relaxing": {"cell_A": [[7.758, 0.0, 0.0], [0.0, 7.758, 0.0], [0.0, 0.0, 33.914]], "symbols": ["Si", "Ge", "Ge", "Ge", "Ge", "Ge", "Si", "Ge", "Si", "Ge", "Si", "Ge", "Ge", "Ge", "Ge", "Ge", "Si", "Si", "Si", "Ge", "Ge", "Ge", "Ge", "Si", "Si", "Ge", "Ge", "Si", "Ge", "Si", "Ge", "Si", "Si", "Ge", "Ge", "Ge", "Si", "Ge", "Si", "Ge", "Si", "Si", "Si", "Ge", "Si", "Ge", "Ge", "Si", "Ge", "Ge", "Si", "Ge", "Si", "Ge", "Ge", "Ge", "Ge", "Ge", "Ge", "Ge", "Si", "Ge", "Ge", "Ge", "Ge", "Si", "Ge", "Ge", "Ge", "Ge", "Ge", "Ge", "Ge", "Ge", "Si", "Ge", "Ge", "Si", "Ge", "Ge", "Ge", "Ge", "Si", "Ge", "Ge", "Ge", "Ge", "Ge", "Ge", "Si", "Ge", "Ge", "Ge", "Ge", "Si", "Ge"], "positions_A": [[7.734, 0.002, 0.729], [1.95, 7.728, 2.078], [1.943, 1.944, 3.484], [7.723, 1.941, 4.878], [0.005, 0.003, 6.32], [1.952, 0.028, 7.754], [1.969, 1.937, 9.169], [0.022, 1.939, 10.553], [0.003, 3.879, 0.713], [1.951, 3.911, 2.075], [1.968, 5.814, 3.505], [0.023, 5.816, 4.884], [7.733, 3.876, 6.339], [1.951, 3.853, 7.754], [1.966, 5.823, 9.174], [7.746, 5.82, 10.576], [3.904, 0.004, 0.683], [5.808, 0.023, 2.073], [5.814, 1.915, 3.456], [3.913, 1.941, 4.877], [3.874, 7.735, 6.285], [5.807, 7.751, 7.73], [5.788, 1.966, 9.139], [3.859, 1.94, 10.552], [3.877, 3.876, 0.666], [5.808, 3.853, 2.071], [5.79, 5.843, 3.479], [3.858, 5.816, 4.883], [3.905, 3.902, 6.305], [5.807, 3.886, 7.73], [5.792, 5.792, 9.145], [3.891, 5.82, 10.574], [7.734, 0.002, 11.956], [1.95, 7.728, 13.305], [1.943, 1.944, 14.711], [7.723, 1.941, 16.105], [0.003, 3.879, 11.94], [1.951, 3.911, 13.303], [1.968, 5.814, 14.732], [0.023, 5.816, 16.111], [3.904, 0.004, 11.91], [5.808, 0.023, 13.3], [5.814, 1.915, 14.684], [3.913, 1.941, 16.104], [3.877, 3.876, 11.893], [5.808, 3.853, 13.298], [5.79, 5.843, 14.706], [3.858, 5.816, 16.11], [7.728, 7.757, 17.58], [1.935, 0.026, 19.004], [1.929, 1.944, 20.417], [0.017, 1.941, 21.844], [7.757, 0.001, 23.23], [1.912, 7.754, 24.637], [1.933, 1.935, 26.084], [7.746, 1.938, 27.517], [7.758, 3.879, 17.561], [1.934, 3.852, 19.003], [1.931, 5.815, 20.416], [7.724, 5.819, 21.844], [7.73, 3.88, 23.247], [1.914, 3.883, 24.639], [1.933, 5.823, 26.084], [7.755, 5.82, 27.516], [3.91, 7.757, 17.583], [5.824, 7.734, 19.003], [5.827, 1.914, 20.388], [3.86, 1.941, 21.797], [3.879, 0.001, 23.23], [5.845, 0.005, 24.638], [5.826, 1.966, 26.054], [3.892, 1.937, 27.507], [3.879, 3.879, 17.563], [5.824, 3.906, 19.002], [5.829, 5.843, 20.389], [3.913, 5.819, 21.797], [3.91, 3.879, 23.246], [5.845, 3.875, 24.639], [5.826, 5.793, 26.054], [3.883, 5.82, 27.507], [7.728, 7.757, 28.963], [1.935, 0.026, 30.386], [1.929, 1.944, 31.799], [0.017, 1.941, 33.227], [7.758, 3.879, 28.944], [1.934, 3.852, 30.385], [1.931, 5.815, 31.799], [7.724, 5.819, 33.227], [3.91, 7.757, 28.965], [5.824, 7.734, 30.385], [5.827, 1.914, 31.77], [3.86, 1.941, 33.179], [3.879, 3.879, 28.946], [5.824, 3.906, 30.385], [5.829, 5.843, 31.772], [3.913, 5.819, 33.179]]}, "superlattice_after_relaxing": {"cell_A": [[7.758, 0.0, 0.0], [0.0, 7.758, 0.0], [0.0, 0.0, 33.914]], "symbols": ["Si", "Ge", "Ge", "Ge", "Ge", "Ge", "Si", "Ge", "Si", "Ge", "Si", "Ge", "Ge", "Ge", "Ge", "Ge", "Si", "Si", "Si", "Ge", "Ge", "Ge", "Ge", "Si", "Si", "Ge", "Ge", "Si", "Ge", "Si", "Ge", "Si", "Si", "Ge", "Ge", "Ge", "Si", "Ge", "Si", "Ge", "Si", "Si", "Si", "Ge", "Si", "Ge", "Ge", "Si", "Ge", "Ge", "Si", "Ge", "Si", "Ge", "Ge", "Ge", "Ge", "Ge", "Ge", "Ge", "Si", "Ge", "Ge", "Ge", "Ge", "Si", "Ge", "Ge", "Ge", "Ge", "Ge", "Ge", "Ge", "Ge", "Si", "Ge", "Ge", "Si", "Ge", "Ge", "Ge", "Ge", "Si", "Ge", "Ge", "Ge", "Ge", "Ge", "Ge", "Si", "Ge", "Ge", "Ge", "Ge", "Si", "Ge"], "positions_A": [[7.736, -0.005, 0.714], [1.945, 7.721, 2.074], [1.939, 1.948, 3.468], [7.725, 1.943, 4.876], [0.006, 0.004, 6.32], [1.953, 0.028, 7.757], [1.969, 1.937, 9.172], [0.022, 1.941, 10.56], [-0.006, 3.888, 0.677], [1.946, 3.918, 2.05], [1.965, 5.811, 3.501], [0.024, 5.815, 4.886], [7.732, 3.875, 6.342], [1.952, 3.852, 7.757], [1.966, 5.822, 9.179], [7.746, 5.818, 10.585], [3.904, 0.0, 0.702], [5.815, 0.023, 2.069], [5.818, 1.916, 3.451], [3.911, 1.942, 4.868], [3.872, 7.735, 6.281], [5.806, 7.751, 7.73], [5.788, 1.967, 9.142], [3.859, 1.941, 10.557], [3.888, 3.882, 0.665], [5.815, 3.855, 2.063], [5.793, 5.844, 3.476], [3.858, 5.815, 4.878], [3.904, 3.902, 6.302], [5.805, 3.886, 7.731], [5.791, 5.79, 9.149], [3.89, 5.817, 10.579], [7.732, 0.002, 11.963], [1.953, 7.728, 13.306], [1.947, 1.929, 14.733], [7.716, 1.926, 16.114], [0.005, 3.877, 11.955], [1.954, 3.909, 13.327], [1.975, 5.828, 14.746], [0.023, 5.829, 16.111], [3.905, 0.005, 11.911], [5.804, 0.022, 13.307], [5.809, 1.911, 14.694], [3.919, 1.926, 16.133], [3.874, 3.875, 11.903], [5.805, 3.852, 13.31], [5.783, 5.845, 14.718], [3.858, 5.829, 16.133], [7.732, 7.755, 17.576], [1.935, 0.028, 19.0], [1.93, 1.947, 20.406], [0.015, 1.943, 21.832], [7.757, 0.002, 23.221], [1.91, 7.755, 24.631], [1.932, 1.935, 26.081], [7.747, 1.939, 27.52], [7.751, 3.88, 17.538], [1.935, 3.85, 18.979], [1.928, 5.811, 20.405], [7.724, 5.817, 21.839], [7.729, 3.878, 23.241], [1.913, 3.882, 24.633], [1.932, 5.823, 26.081], [7.754, 5.819, 27.52], [3.904, 7.73, 17.575], [5.822, 7.723, 18.991], [5.826, 1.914, 20.368], [3.861, 1.943, 21.786], [3.879, 0.001, 23.221], [5.847, 0.004, 24.632], [5.828, 1.968, 26.051], [3.893, 1.939, 27.505], [3.884, 3.904, 17.536], [5.821, 3.916, 18.987], [5.83, 5.843, 20.386], [3.912, 5.816, 21.788], [3.911, 3.879, 23.242], [5.846, 3.875, 24.634], [5.828, 5.792, 26.051], [3.885, 5.819, 27.505], [7.726, 7.758, 28.968], [1.94, 0.026, 30.383], [1.937, 1.93, 31.806], [0.024, 1.93, 33.227], [7.76, 3.879, 28.956], [1.94, 3.853, 30.403], [1.939, 5.829, 31.811], [7.718, 5.831, 33.215], [3.913, 7.759, 28.962], [5.82, 7.736, 30.391], [5.822, 1.913, 31.785], [3.856, 1.93, 33.212], [3.878, 3.878, 28.95], [5.82, 3.905, 30.394], [5.82, 5.847, 31.774], [3.922, 5.831, 33.209]]}, "run_times": ["r²SCAN+rVV10 relaxation of a strained layer in VASP, 2 runs (32 atoms): 1,834 to 1,881 s each on 16 vCPUs (AMD EPYC).", "r²SCAN and HSE06 levels of a strained layer in VASP, 2 runs (32 atoms): 1,753 to 2,427 s each on 16 vCPUs (AMD EPYC).", "r²SCAN levels of a strained layer, without and with spin–orbit coupling, in VASP, 2 runs (32 atoms): 720 to 1,945 s each on 16 vCPUs (AMD EPYC).", "r²SCAN relaxation of the superlattice in VASP (96 atoms): 477 s on 60 vCPUs (Intel Xeon)."]}